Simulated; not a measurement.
{"formula": "CaSi2", "space_group": "P6/mmm", "property": "Bader charges", "method": {"name": "r²SCAN, with Bader's analysis of the density", "program": "our DFT code", "known_error": "In our tests on over 100 crystals, our DFT code's and VASP's mean charges of an element differed by 0.01 e in the median, and by about 0.3 e at most, in perchlorates, where our DFT code's match a calculation with all the electrons."}, "notes": ["A Bader charge is not an oxidation state: in a salt it's usually smaller, and in an alloy it also counts how the atoms share the space.", "Our own script averages the atoms' charges, and gives any maximum of the density on a bond between two like atoms of a non-metal or metalloid to those atoms.", "Electrons between the atoms, as in an electride, count as an atom's unless the density has a maximum there."], "values": {"mean_charges_e": {"Ca": 1.35, "Si": -0.67}, "mean_basin_volumes_Å3": {"Ca": 14.0, "Si": 23.6}}, "structure": {"cell": {"a": 4.04, "c": 4.325}, "sites": [["Ca", "1a", 0, 0, 0], ["Si", "2d", "1/3", "2/3", 0.5]], "relaxed_in": "r²SCAN", "starting_structure": "a calculated one from the Open Quantum Materials Database"}, "ground_state": {"method": "r²SCAN", "program": "our DFT code", "energy_above_hull_meV_per_atom": 94, "magnetic_order": "none"}, "notes_on_the_results": {"notes": ["The remaining notes are on the crystal's structure and ground state.", "The crystal lies 94 meV per atom above another structure of this formula, one from the Materials Project in space group R-3m."]}, "run_times": {"this_property": ["Our DFT code, r²SCAN single point with Bader charges (3 atoms, 4,624 k-points): 9 s on 4 vCPUs (AMD EPYC)."]}}